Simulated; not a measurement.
{"formula": "K3Cu2NiF9", "space_group": "P-3m1", "property": "phonon spectrum", "method": {"name": "harmonic phonons by finite displacements in r²SCAN+U", "program": "Our DFT code for the forces and phonopy 4.13 for the dynamical matrices, with our own scripts for the force constants, their interpolation and the sums", "known_error": "In our tests of r²SCAN, 11 of 136 crystals with a measured structure had an imaginary mode, and in 7 crystals whose lowest mode was at 20i to 73i cm⁻¹, VASP's lay within 9 cm⁻¹ of it. Those tests had phonopy's usual interpolation, and not this one, which hasn't been tested against measurement. It's least sure for the softest sound waves, which it can make too stiff or too soft, above all in layers, chains or molecules."}, "notes": ["The force constants are from frozen waves at 4 distinct wavevectors, on a superlattice that is at least 11 Å across.", "The electrons are smeared by 0.15 eV, which weakens any anomaly that comes from the Fermi surface.", "The zone's boundary is listed only where a wave doubles the cell.", "The forces are those of its calculated ferrimagnetic order at 0 K.", "r²SCAN can invent an imaginary mode in a magnetic metal: in our test it gave a stable ferromagnet (hcp Co) a large one, in two programs.", "The k-points can move a metal's low modes far: in our tests a denser mesh raised one by half in one metal, and made a large imaginary one real in another.", "A negative frequency is an imaginary one.", "The remaining notes are on the crystal's structure and ground state.", "r²SCAN+U can choose the wrong magnetic order, or give one to a crystal that really has none."], "caution": "Some of these results are doubtful; see the notes after them.", "values": {"has_imaginary_modes": true, "most_imaginary_frequency_cm-1": -283, "most_imaginary_at": "M", "highest_frequency_cm-1": 512, "optical_frequencies_at_gamma_cm-1": [-250, -250, 111, 111, 113, 129, 132, 132, 132, 133, 136, 136, 140, 140, 140, 141, 141, 191, 192, 192, 215, 219, 224, 224, 232, 232, 241, 244, 244, 247, 247, 273, 273, 274, 288, 340, 340, 428, 443, 443, 443, 512], "frequencies_at_zone_boundary_cm-1": {"M": [-283, -69, 88, 93, 96, 108, 118, 128, 130, 131, 132, 140, 144, 144, 147, 155, 158, 162, 163, 163, 187, 188, 190, 192, 193, 206, 208, 212, 228, 235, 235, 243, 266, 268, 289, 291, 295, 304, 368, 392, 397, 417, 437, 440, 492], "A": [-251, -251, 65, 65, 84, 85, 85, 94, 94, 126, 128, 138, 139, 139, 140, 141, 147, 147, 153, 153, 169, 175, 197, 197, 202, 202, 235, 235, 238, 238, 251, 252, 252, 259, 267, 267, 284, 286, 397, 397, 418, 418, 433, 444, 511], "L": [-242, 104, 104, 105, 105, 105, 115, 116, 125, 130, 131, 132, 137, 140, 142, 153, 157, 167, 180, 186, 188, 188, 192, 199, 208, 213, 215, 221, 223, 226, 235, 240, 258, 261, 278, 292, 294, 324, 333, 340, 404, 436, 440, 440, 494]}, "dispersion_cm-1": {"(ζ, 0, 0)": {"ζ = 0": [-250, -250, 0, 0, 0, 111, 111, 113, 129, 132, 132, 132, 133, 136, 136, 140, 140, 140, 141, 141, 191, 192, 192, 215, 219, 224, 224, 232, 232, 241, 244, 244, 247, 247, 273, 273, 274, 288, 340, 340, 428, 443, 443, 443, 512], "ζ = 1/4*": [-257, -148, 54, 54, 94, 98, 118, 121, 122, 132, 133, 133, 137, 138, 139, 141, 144, 148, 155, 158, 183, 187, 193, 198, 210, 215, 218, 222, 230, 234, 240, 240, 253, 255, 265, 284, 290, 302, 351, 353, 422, 433, 438, 442, 506], "ζ = 1/2": [-283, -69, 88, 93, 96, 108, 118, 128, 130, 131, 132, 140, 144, 144, 147, 155, 158, 162, 163, 163, 187, 188, 190, 192, 193, 206, 208, 212, 228, 235, 235, 243, 266, 268, 289, 291, 295, 304, 368, 392, 397, 417, 437, 440, 492]}, "(ζ, ζ, 0)": {"ζ = 0": [-250, -250, 0, 0, 0, 111, 111, 113, 129, 132, 132, 132, 133, 136, 136, 140, 140, 140, 141, 141, 191, 192, 192, 215, 219, 224, 224, 232, 232, 241, 244, 244, 247, 247, 273, 273, 274, 288, 340, 340, 428, 443, 443, 443, 512], "ζ = 1/3*": [-233, 67, 67, 108, 110, 110, 128, 131, 131, 134, 136, 136, 138, 138, 138, 139, 154, 154, 180, 180, 180, 187, 187, 191, 203, 210, 210, 210, 229, 232, 232, 243, 243, 284, 284, 285, 292, 300, 300, 403, 403, 441, 444, 444, 478], "ζ = 1/2": [-283, -69, 88, 93, 96, 108, 118, 128, 130, 131, 132, 140, 144, 144, 147, 155, 158, 162, 163, 163, 187, 188, 190, 192, 193, 206, 208, 212, 228, 235, 235, 243, 266, 268, 289, 291, 295, 304, 368, 392, 397, 417, 437, 440, 492]}, "(0, 0, ζ)": {"ζ = 0": [-250, -250, 0, 0, 0, 111, 111, 113, 129, 132, 132, 132, 133, 136, 136, 140, 140, 140, 141, 141, 191, 192, 192, 215, 219, 224, 224, 232, 232, 241, 244, 244, 247, 247, 273, 273, 274, 288, 340, 340, 428, 443, 443, 443, 512], "ζ = 1/4*": [-249, -249, 38, 38, 68, 95, 97, 97, 115, 115, 132, 137, 138, 138, 141, 143, 143, 149, 151, 151, 181, 187, 194, 194, 210, 210, 234, 234, 240, 243, 243, 248, 248, 257, 268, 270, 270, 293, 362, 362, 431, 436, 436, 443, 511], "ζ = 1/2": [-251, -251, 65, 65, 84, 85, 85, 94, 94, 126, 128, 138, 139, 139, 140, 141, 147, 147, 153, 153, 169, 175, 197, 197, 202, 202, 235, 235, 238, 238, 251, 252, 252, 259, 267, 267, 284, 286, 397, 397, 418, 418, 433, 444, 511]}}, "density_of_states": {"bin_width_cm-1": 40, "percent_of_modes": [0, 2, 10, 23, 13, 16, 10, 7, 2, 2, 6, 3, 2], "percent_imaginary": 3.9}, "mean_frequency_cm-1": null, "zero_point_energy_meV_per_atom": null, "vibrational_entropy_J_per_K_mol_atoms": null, "isochoric_heat_capacity_J_per_K_mol_atoms": null}, "structure": {"cell": {"a": 5.669, "c": 6.94}, "sites": [["K", "1a", 0, 0, 0], ["K", "2d", "1/3", "2/3", 0.3351], ["Cu", "2d", "1/3", "2/3", 0.8351], ["Ni", "1b", 0, 0, 0.5], ["F", "3e", 0.5, 0, 0], ["F", "6i", 0.1659, 0.8341, 0.6666]], "relaxed_in": "r²SCAN+U (U = 2.4 eV on Ni)", "starting_structure": "a calculated one from the Alexandria database"}, "ground_state": {"method": "r²SCAN+U", "program": "our DFT code", "energy_above_hull_meV_per_atom": 20, "magnetic_order": "ferrimagnetic"}, "notes_on_the_results": {"notes": ["For the interpolation, each force constant is shared among its pair's periodic images, with weights that fall as the seventh power of their distance, and the shares are then adjusted to meet Born and Huang's conditions of rotational invariance and zero stress. That leaves the modes at the superlattice's own wavevectors as they were calculated.", "The imaginary modes weren't calculated again with more k-points, although too few can make one where the bands are steep.", "There are imaginary modes at 4 of the 4 wavevectors that were calculated. The lowest calculated mode is 283i cm⁻¹ at M. It has 99% of its kinetic energy on F. F moves furthest. So the crystal, as calculated, would distort at 0 K.", "The sums over the modes don't count as values, since they need every mode to be real. With every imaginary mode, which is 3.9% of all, taken as a real one of the same size, the sums over the zone give a mean frequency of 218 cm⁻¹, a zero-point energy of 40.6 meV per atom, and at 298 K an entropy of 27.9 and a heat capacity of 22.4 J/(K·mol of atoms). The lowest gap in the spectrum runs from 448 to 478 cm⁻¹.", "It's calculated as a metal, without LO–TO splitting, so if the real crystal has a gap, the top of each band of modes may be too low.", "The dispersion's lines are in the reciprocal axes of the conventional cell, and run from Γ up to the wave that doubles the primitive cell. A point with * is interpolated, which is least sure for the lowest branches, and can make a real mode imaginary, or an imaginary one real.", "The remaining notes are on the crystal's structure and ground state.", "The Cu ions lie on a symmetry axis and, by a rough count from the net moment, may have their d level partly filled, and no run started from a Jahn–Teller distortion that alternates from ion to ion. So r²SCAN+U could have missed a gap that needs such a distortion, or an order of the orbitals or charges.", "The crystal comes out as a metal with its U, which suits insulators: a U favours moments, and an order of charges or orbitals that would open a gap can be missed."]}, "run_times": {"this_property": ["Our DFT code, r²SCAN+U single point, 57 runs (spin-polarised): from 21 s (15 atoms, 288 k-points) to 3.4 min (30 atoms, 144 k-points) on 16 vCPUs, summing to 99 min.", "phonopy, phonon spectrum and thermal properties from given force constants (15 atoms): 2 s on 4 vCPUs (AMD EPYC).", "phonopy, phonon spectrum and thermal properties from given force constants (15 atoms): 2 s on 1 vCPU (Intel Xeon).", "phonopy, phonon density of states from given force constants (15 atoms): 1 s on 1 vCPU (Intel Xeon).", "phonopy, phonon dispersion from given force constants (15 atoms): 1 s on 1 vCPU (Intel Xeon).", "Together these used 26 vCPU-hours."]}}